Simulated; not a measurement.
{"formula": "CaZnO2", "space_group": "Pna2_1", "property": "point defect", "of": {"defect": "interstitial O"}, "method": {"name": "r²SCAN supercell at one k-point, searched from several starting structures in PBEsol, corrected for its size, and set against HSE06's band edges", "program": "VASP 6.6.1, with our DFT code for the band edges and the permittivity, and pydefect 0.10.1 for the correction"}, "notes": ["Charges from +2 to −2 were calculated, in a supercell of 64 atoms whose images lie 10.3 Å apart. There, at one mean-value k-point, away from Γ, VASP relaxed 18 defect structures with PBEsol, and then, with r²SCAN, the best at each charge that the defect held. A relaxation stops, often at its first step in the second functional, once it is predicted to gain under 4 meV more in the first or 8 meV in the second, and that gain is counted. One that runs out of steps may have up to 50 meV left. The size correction (after Kumagai and Oba) uses a static permittivity of 7.2 to 11.1 by axis.", "The remaining notes are on the crystal's structure and ground state.", "The gap in r²SCAN is typically 20 to 30% too narrow, by our tests."], "caution": "Some of these results are doubtful; see the notes after them.", "values": {"host_band_gap_eV": 3.84, "stable_charges": [0, -1, -2], "transition_levels": [{"charges": "0/-1", "above_valence_band_eV": 1.96, "below_conduction_band_eV": 1.88}, {"charges": "-1/-2", "above_valence_band_eV": 2.31, "below_conduction_band_eV": 1.53}], "formation_energy_with_fermi_level_at_valence_band_top_eV": {"+1": 2.19, "0": 2.08, "-1": 4.05, "-2": 6.36}, "formation_energy_with_fermi_level_in_mid_gap_eV": 2.08, "growth_for_these_energies": {"favours_the_defect": "most", "chemical_potentials_from_elements_at_0_K_eV": {"O": -1.1}, "in_equilibrium_with": ["the phases into which the crystal would decompose, in its place", "O₂ gas at 1000 K and 1 bar"]}, "opposite_growth": {"chemical_potentials_from_elements_at_0_K_eV": {"O": -3.27}, "in_equilibrium_with": ["the phases into which the crystal would decompose, in its place", "elemental Zn", "solid ZnO from the Materials Project"], "adds_to_formation_energy_eV": 2.17}, "unpaired_electrons": {"0": 0, "-1": 1, "-2": 0}, "capture_of_a_carrier": {"charge_before": -1, "captures": "hole", "zero_phonon_line_eV": 1.96, "relaxation_energy_eV": 1.38, "mean_phonon_energy_meV": null, "huang_rhys_factor": null, "classical_barrier_to_nonradiative_capture_eV": null, "emission_peak_if_radiative_eV": null, "emission_width_at_300_K_eV": null}}, "structure": {"cell": {"a": 6.136, "b": 7.158, "c": 5.151}, "sites": [["Ca", "4a", 0.1047, 0.1218, 0], ["Zn", "4a", 0.0729, 0.6293, 0.019], ["O", "4a", 0.047, 0.6073, 0.4016], ["O", "4a", 0.1031, 0.1405, 0.4508]], "relaxed_in": "r²SCAN", "starting_structure": "a calculated one from the Alexandria database"}, "ground_state": {"method": "r²SCAN", "program": "our DFT code", "energy_above_hull_meV_per_atom": 91, "magnetic_order": "none"}, "notes_on_the_results": {"notes": ["Aligned by the mean electrostatic potential, HSE06's valence-band top lies 0.80 eV below r²SCAN's, and its conduction-band bottom 0.34 eV above r²SCAN's, whose gap is 2.71 eV with the supercell's settings. Unless it is said below, a deep level stays put while those edges move, so its depth changes by that edge's shift.", "No positive state was found to be stable in the gap (though the crossing (+1/0) lies only 0.11 eV inside the valence band).", "At a charge of −2, it has 2 Zn at 1.95 to 2.22 Å and 3 Ca at 2.25 to 2.29 Å. At a charge of −1, with one unpaired electron and 82% of the atoms' spin on two O, it has 1 Zn at 1.91 Å, 1 O at 2.25 Å and 3 Ca at 2.27 to 2.41 Å. At a charge of 0, it has 1 O at 1.52 Å, and one O atom has moved 0.9 Å away from it.", "These energies put the crystal 91 meV per atom above its competing phases of other formulas, so it is taken as level with them, which narrows the chemical potentials' range or fixes them. From its element at 0 K, whatever else that would form, it costs 1.10 eV less.", "At a charge of −1 the defect can capture a hole from the valence-band top, which frees 1.96 eV. The atoms then rearrange, by 24.4 amu^½ Å in mass-weighted distance, and give 1.38 eV to phonons, so the emission peaks at 0.59 eV. Of that relaxation, 0.26 eV is the correction for the cell's size, mostly for the ions' polarisation beyond it. The motion and its forces are only those within the cell. An atom moves by 1.5 Å or more, so that distance is too long if a like site lies nearer. By the forces that set off that motion, the phonons' mean energy is 14 meV, and so the Huang–Rhys factor is 97. That makes the band 0.33 eV wide at half its height in the cold, and 0.64 eV at 300 K. The two states' parabolas cross 0.06 eV up, which is the classical barrier to capture without light. Any error in HSE06's gap passes into these energies. One pair of parabolas doesn't describe so long a move, so the phonons' energy, the Huang–Rhys factor and the barrier can't be trusted. By these energies so much of what the capture frees goes to phonons that it would hardly give light, so its peak and width are only for information. The hole is taken from its band's edge, though by this method it first traps itself in this crystal, by 0.40 eV, which would lower the zero-phonon line by as much. In our tests in GaN, this method's emission peaks were 0.15 to 0.9 eV too low.", "O₂ is taken as no richer than at 1000 K and 1 bar, and all else is at 0 K. With the Fermi level less than 0.66 eV below the conduction-band bottom its energy is below zero, so it would form until it had pushed the Fermi level back. No growth is in equilibrium with so unstable a crystal. Its own atoms' chemical potentials are on average 0.09 eV higher than those that are used, and one element's may be many times that, which would shift the formation energies, but not the levels.", "At a charge of +1, where it isn't stable, the last carriers may be the band's own, which only so small a cell holds near the defect. Each charge's spin was chosen at a k-point that splits degenerate levels, and in PBEsol unless another came close there, so a higher one may be the true one. Only its likeliest places were calculated, so a lower one may have been missed. Only the nearest neighbours are listed, so longer bonds may be left out. HSE06 often makes so wide a gap too narrow, by a few tenths of an eV or, in the widest, by over 2 eV, so levels may lie further from one edge or both than is given, and one just inside the true gap may be missed. The edges' error also passes into the formation energies of charged states, and of those with a shallow or localised carrier.", "The remaining notes are on the crystal's structure and ground state.", "Another structure of this formula, one built by analogy with a form of SrZnO₂, in space group Pnma, lies 57 meV per atom below the crystal."], "on_the_method": {"known_error": "This sort of defect wasn't checked systematically, but donors' levels deeper than 0.1 eV were 0.4 eV from measured ones on average, and anion vacancies' 0.6 eV; formation energies were 0.5 eV off for Schottky and Frenkel pairs, nearly all in halides, and a like calculation of neutral oxygen vacancies was 0.8 eV off."}}, "run_times": {"this_property": ["Our DFT code, r²SCAN single point (16 atoms, 48 k-points): 12 s on 4 vCPUs (AMD EPYC).", "Our DFT code, HSE06 single point with band energies (16 atoms, 54 k-points, bands at 1 k-point): 81 s on 16 vCPUs (AMD EPYC).", "Our DFT code, r²SCAN single point with band energies (16 atoms, 96 k-points, bands at 4 k-points): 17 s on 4 vCPUs (AMD EPYC).", "Our DFT code, r²SCAN DFPT Γ-point phonons, permittivity and Born charges with their ground state (16 atoms, 72 k-points, further k-points of its own for the field's response): 51 s on 16 vCPUs (AMD EPYC).", "pydefect, finite-size charge corrections, 16 runs: 2 to 3 s each on 4 vCPUs, summing to 33 s.", "Its runs, timed or not, include those on the perfect crystal, and any on an element, but not those behind its hull of competing phases."]}}